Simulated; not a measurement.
{"formula": "MgPtGa2", "space_group": "Cmcm", "property": "relaxed structure and formation energy", "method": {"name": "r²SCAN", "program": "dft", "known_error": "On alloys and other crystals with few anions or none in our tests, it missed measured formation enthalpies by 0.05 eV per atom and volumes by 1.5% on average. Its competing phases and elements may have used one too. Put on one zero, their energies agreed within 0.13 meV per atom in nine of ten, but about one magnetic run in fifty ended in another state."}, "notes": ["The values with spin–orbit coupling rest on a further run, with no atom moved. All the others leave it out.", "The hull is built from a list of measured and predicted phases of these elements, in the same method. Most of those were relaxed by a learned potential and then loosely by DFT, which in a few left the potential's cell as it was.", "In our tests the cohesive energies of 22 transition metals missed by 0.4 eV per atom on average, and a compound carries its elements' errors in proportion.", "The states at the Fermi level are averaged over about 0.1 eV.", "The formation energy is relative to hcp Mg, fcc Pt and α-Ga.", "Our list of phases has no other structure of this formula, so none was compared."], "structure": {"cell": {"a": 3.975, "b": 9.223, "c": 7.428}, "sites": [["Mg", "4c", 0, 0.0727, 0.25], ["Pt", "4c", 0, 0.7856, 0.25], ["Ga", "8f", 0, 0.361, 0.0479]], "relaxed_in": "r²SCAN", "before_relaxation": {"source": "a calculated one from the Open Quantum Materials Database", "space_group": "Cmcm", "cell": {"a": 3.954, "b": 9.266, "c": 7.625}, "sites": [["Mg", "4c", 0, 0.0712, 0.25], ["Pt", "4c", 0, 0.7841, 0.25], ["Ga", "8f", 0, 0.3613, 0.0467]]}}, "values": {"formation_energy_eV_per_atom": -0.638, "energy_above_hull_meV_per_atom": 0, "cohesive_energy_eV_per_atom": 3.91, "band_gap_eV": 0.0, "states_at_fermi_level_per_eV_per_atom": 0.32, "unenhanced_sommerfeld_coefficient_mJ_per_K2_per_mol_of_atoms": 0.75, "density_g_per_cm3": 8.75, "volume_Å3_per_atom": 17.02, "magnetic_order": "none", "formation_energy_with_spin_orbit_eV_per_atom": -0.629, "band_gap_with_spin_orbit_eV": 0.0, "states_at_fermi_level_with_spin_orbit_per_eV_per_atom": 0.31, "dimensions_of_bonding": 3, "is_polar": false, "nearest_neighbours_Å": {"Pt–Ga": 2.59, "Mg–Pt": 2.65}, "neighbours": {"Mg": "3 Pt (1 at 2.65 and 2 at 2.79 Å) and 10 Ga (4 at 3.04, 2 at 3.05 and 4 at 3.17 Å)", "Pt": "6 Ga at 2.59 Å and 3 Mg (1 at 2.65 and 2 at 2.79 Å)", "Ga": "3 Pt at 2.59 Å, 4 Ga (1 at 2.66, 2 at 2.94 and 1 at 3.00 Å) and 5 Mg (2 at 3.04, 1 at 3.05 and 2 at 3.17 Å)"}, "shortest_distances_of_other_pairs_Å": {"Mg–Mg": 3.95, "Pt–Pt": 3.98}, "lowest_mixture_of_other_formulas": [{"formula": "Mg2Pt2Ga3", "space_group": "C2/m", "share_of_atoms": 0.875, "formation_energy_eV_per_atom": -0.694, "structure_is_from": "Alexandria"}, {"formula": "Ga", "share_of_atoms": 0.125}], "energy_above_that_mixture_meV_per_atom": -30}, "notes_on_the_results": {"notes": ["DFT reaches this structure both by itself and after a learned potential has taken the relaxation's first steps. No distortion of lower symmetry was looked for, except any that an order of spins or orbitals brings, so the crystal may be unstable against one.", "No moments survive from a start with parallel spins."]}, "run_times": {"relaxation_and_ground_state": ["The learned potential PET-MAD, first guess at the structure, which DFT may not use (8 atoms): 11 s on 4 vCPUs (Intel Xeon).", "r²SCAN single point, 5 runs (8 atoms): from 9 s (72 k-points, spin-polarised) to 23 s (800 k-points) on 4 vCPUs (AMD EPYC), summing to 73 s.", "r²SCAN relaxation, 3 runs (8 atoms): from 12 s (288 k-points, 2 steps) to 17 s (288 k-points, 13 steps) on 16 vCPUs (AMD EPYC), summing to 45 s.", "r²SCAN relaxation (8 atoms, 120 k-points, 7 steps): 17 s on 4 vCPUs (AMD EPYC).", "r²SCAN single point with band energies (8 atoms, 400 k-points, bands at 286 k-points): 13 s on 16 vCPUs (AMD EPYC).", "r²SCAN single point with density of states (8 atoms, 144 k-points, 1,152-point k-mesh for the density of states): 24 s on 4 vCPUs (AMD EPYC).", "r²SCAN+SOC single point with density of states (8 atoms, 144 k-points, 1,152-point k-mesh for the density of states): 27 s on 16 vCPUs (AMD EPYC).", "Together these used 31 vCPU-minutes."]}}